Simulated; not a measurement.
{"formula": "Pb2ZrTiO6", "space_group": "R3m", "property": "phonon spectrum", "method": {"name": "harmonic phonons by finite displacements in r²SCAN", "program": "Our DFT code for the forces and phonopy 4.13 for the dynamical matrices, with our own scripts for the force constants, their interpolation and the sums", "known_error": "In our tests of r²SCAN, 11 of 136 crystals with a measured structure had an imaginary mode, and in 7 crystals whose lowest mode was at 20i to 73i cm⁻¹, VASP's lay within 9 cm⁻¹ of it. Those tests had phonopy's usual interpolation, and not this one, which hasn't been tested against measurement. It's least sure for the softest sound waves, which it can make too stiff or too soft, above all in layers, chains or molecules."}, "notes": ["The force constants are from frozen waves at 4 distinct wavevectors, on a superlattice that is at least 11 Å across.", "The LO–TO splitting is from Born charges and ε∞ found by perturbation theory in our DFT code with r²SCAN.", "The zone's boundary is listed only where a wave doubles the cell.", "A negative frequency is an imaginary one.", "Wavevectors q are in the reciprocal axes of the conventional cell.", "The vibrations are calculated without spin–orbit coupling, which can shift them with such heavy atoms.", "The remaining notes are on the crystal's structure and ground state.", "In a wide-gap oxide of Ti, V, Nb, Ta, Mo or W, the gap in r²SCAN is typically 0 to 15% below the measured edge of absorption, by our tests."], "caution": "Some of these results are doubtful; see the notes after them.", "values": {"has_imaginary_modes": true, "most_imaginary_frequency_cm-1": -19, "most_imaginary_at": "Γ", "highest_frequency_cm-1": 802, "optical_frequencies_at_gamma_cm-1": [-19, 42, 42, 72, 72, 93, 139, 140, 140, 211, 211, 211, 253, 285, 285, 310, 310, 344, 353, 353, 394, 492, 492, 550, 550, 558, 802], "frequencies_at_zone_boundary_cm-1": {"q = (0, 1/2, 1)": [18, 40, 51, 66, 77, 79, 97, 138, 142, 166, 211, 226, 233, 234, 256, 262, 277, 288, 310, 321, 346, 378, 431, 458, 476, 483, 533, 557, 719, 770], "q = (1/2, 0, 1/2)": [24, 47, 54, 62, 70, 74, 121, 145, 151, 173, 202, 223, 228, 236, 249, 259, 279, 304, 305, 318, 341, 356, 402, 411, 508, 535, 550, 559, 754, 757], "q = (0, 0, 3/2)": [29, 29, 36, 36, 83, 86, 136, 152, 152, 169, 169, 174, 212, 221, 221, 261, 286, 286, 322, 322, 348, 348, 442, 467, 506, 506, 535, 535, 753, 760]}, "dispersion_cm-1": {"(ζ, 0, 0)": {"ζ = 0": [-19, 0, 0, 0, 42, 49, 72, 93, 127, 139, 140, 140, 211, 211, 253, 285, 285, 291, 310, 344, 352, 353, 394, 404, 492, 550, 550, 558, 690, 802], "ζ = 3/4*": [-2, 44, 47, 56, 79, 85, 124, 138, 143, 180, 190, 203, 205, 229, 240, 253, 283, 303, 310, 325, 341, 354, 423, 448, 503, 516, 533, 550, 728, 773], "ζ = 3/2": [18, 40, 51, 66, 77, 79, 97, 138, 142, 166, 211, 226, 233, 234, 256, 262, 277, 288, 310, 321, 346, 378, 431, 458, 476, 483, 533, 557, 719, 770]}, "(ζ, ζ, 0)": {"ζ = 0": [-19, 0, 0, 0, 42, 49, 72, 93, 127, 139, 140, 140, 211, 211, 253, 285, 285, 291, 310, 344, 352, 353, 394, 404, 492, 550, 550, 558, 690, 802], "ζ = 1/3*": [38, 43, 55, 65, 72, 77, 136, 151, 162, 184, 193, 211, 226, 242, 262, 263, 271, 293, 317, 326, 349, 356, 410, 423, 495, 519, 538, 561, 743, 755], "ζ = 1/2": [18, 40, 51, 66, 77, 79, 97, 138, 142, 166, 211, 226, 233, 234, 256, 262, 277, 288, 310, 321, 346, 378, 431, 458, 476, 483, 533, 557, 719, 770]}, "(0, 0, ζ)": {"ζ = 0": [-19, 0, 0, 0, 42, 42, 72, 72, 93, 140, 140, 150, 211, 211, 211, 285, 285, 310, 310, 326, 353, 353, 393, 461, 492, 492, 550, 550, 681, 802], "ζ = 3/4*": [-8, -8, 44, 44, 78, 82, 87, 105, 105, 161, 161, 162, 200, 222, 222, 294, 294, 303, 303, 303, 354, 354, 416, 468, 498, 498, 543, 543, 704, 793], "ζ = 3/2": [29, 29, 36, 36, 83, 86, 136, 152, 152, 169, 169, 174, 212, 221, 221, 261, 286, 286, 322, 322, 348, 348, 442, 467, 506, 506, 535, 535, 753, 760]}}, "density_of_states": {"bin_width_cm-1": 50, "percent_of_modes": [9, 12, 7, 9, 11, 11, 10, 4, 6, 4, 7, 3, 0, 0, 3, 3, 0], "percent_imaginary": 0.1}, "mean_frequency_cm-1": null, "zero_point_energy_meV_per_atom": null, "vibrational_entropy_J_per_K_mol_atoms": null, "isochoric_heat_capacity_J_per_K_mol_atoms": null}, "structure": {"cell": {"a": 5.735, "c": 14.245}, "sites": [["Pb", "3a", 0, 0, 0], ["Pb", "3a", 0, 0, 0.4975], ["Zr", "3a", 0, 0, 0.7296], ["Ti", "3a", 0, 0, 0.2297], ["O", "9b", 0.1667, 0.8333, 0.2936], ["O", "9b", 0.1768, 0.8232, 0.7987]], "relaxed_in": "r²SCAN", "starting_structure": "a calculated one from the Materials Project"}, "ground_state": {"method": "r²SCAN", "program": "our DFT code", "energy_above_hull_meV_per_atom": 31, "magnetic_order": "none"}, "notes_on_the_results": {"notes": ["For the interpolation, each force constant, apart from the dipoles' part, which is summed by Ewald's method, is shared among its pair's periodic images, with weights that fall as the seventh power of their distance, and the shares are then adjusted to meet Born and Huang's conditions of rotational invariance and zero stress. That leaves the modes at the superlattice's own wavevectors as they were calculated.", "There are imaginary modes at 1 of the 4 wavevectors that were calculated. The lowest calculated mode is 19i cm⁻¹ at Γ. It has 100% of its kinetic energy on O, and moves the atoms mostly perpendicular to c. O moves furthest. So the crystal would probably distort at 0 K, unless zero-point motion prevents it. Heat can make such a structure stable, which harmonic phonons can't show.", "The optical frequencies at Γ are without the shift of the longitudinal modes, which takes none above the highest.", "The sums over the modes don't count as values, since they need every mode to be real. With every imaginary mode, which is 0.1% of all, taken as a real one of the same size, the sums over the zone give a mean frequency of 288 cm⁻¹, a zero-point energy of 53.5 meV per atom, and at 298 K an entropy of 26.8 and a heat capacity of 20.6 J/(K·mol of atoms). The lowest gap in the spectrum runs from 378 to 388 cm⁻¹.", "The dispersion's lines are in the reciprocal axes of the conventional cell, and run from Γ up to the wave that doubles the primitive cell. A point with * is interpolated, which is least sure for the lowest branches, and can make a real mode imaginary, or an imaginary one real. At ζ = 0 the longitudinal modes have their shift for that direction.", "The remaining notes are on the crystal's structure and ground state.", "Another structure of this formula, one from the Materials Project in space group P4mm, lies 10 meV per atom below the crystal."]}, "run_times": {"this_property": ["Our DFT code, r²SCAN single point, 17 runs (10 atoms, 128 k-points): 9 to 24 s each on 4 vCPUs (AMD EPYC), summing to 5.3 min.", "Our DFT code, r²SCAN single point, 44 runs (20 atoms, 64 k-points): 10 to 19 s each on 16 vCPUs (AMD EPYC), summing to 10 min.", "Our DFT code, r²SCAN DFPT permittivity and Born charges with their ground state (10 atoms, 4×4×4 k-mesh, further k-points of its own for the field's response): 16 s on 4 vCPUs (AMD EPYC).", "phonopy, phonon spectrum and thermal properties from given force constants (10 atoms): 5 s on 4 vCPUs (AMD EPYC).", "phonopy, phonon spectrum and thermal properties from given force constants (10 atoms): 21 s on 1 vCPU (Intel Xeon).", "phonopy, phonon density of states from given force constants (10 atoms): 9 s on 1 vCPU (Intel Xeon).", "phonopy, phonon dispersion from given force constants (10 atoms): 1 s on 1 vCPU (Intel Xeon).", "Together these used 3.1 vCPU-hours."]}}